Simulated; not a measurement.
{"formula": "Ta2W3Mo2", "space_group": "C2/m", "property": "relaxed structure and formation energy", "method": {"name": "r²SCAN", "program": "dft", "known_error": "On alloys and other crystals with few anions or none in our tests, it missed measured formation enthalpies by 0.05 eV per atom and volumes by 1.5% on average. Its competing phases and elements may have used any of our builds. Put on one zero, their energies agreed within 0.13 meV per atom in nine of ten, but about one magnetic run in fifty ended in another state."}, "notes": ["A learned potential took the relaxation's first steps, and DFT finished it. No distortion of lower symmetry was looked for, except any that an order of spins or orbitals brings, so the crystal may be unstable against one.", "The values with spin–orbit coupling rest on a further run, with no atom moved. All the others leave it out.", "The hull is built from a list of measured and predicted phases of these elements, in the same method. Most of those were relaxed by a learned potential and then loosely by DFT, which in a few left the potential's cell as it was.", "In our tests the cohesive energies of 22 transition metals missed by 0.4 eV per atom on average, and a compound carries its elements' errors in proportion.", "The states at the Fermi level are averaged over about 0.1 eV.", "A label such as W1 counts that element's sites, in the structure's order.", "The formation energy is relative to bcc Ta, bcc W and bcc Mo."], "caution": "Some of these results are doubtful; see the notes after them.", "structure": {"cell": {"a": 9.603, "b": 4.51, "c": 5.304, "beta": 96.07}, "sites": [["Ta", "4i", 0.4266, 0, 0.7181], ["W", "2a", 0, 0, 0], ["W", "4i", 0.2838, 0, 0.1482], ["Mo", "4i", 0.1413, 0, 0.5753]], "relaxed_in": "r²SCAN", "before_relaxation": {"source": "a calculated one from the Alexandria database", "space_group": "C2/m", "cell": {"a": 9.635, "b": 4.535, "c": 5.328, "beta": 95.98}, "sites": [["Ta", "4i", 0.4267, 0, 0.7177], ["W", "2a", 0, 0, 0], ["W", "4i", 0.284, 0, 0.1477], ["Mo", "4i", 0.1416, 0, 0.5748]]}}, "values": {"formation_energy_eV_per_atom": -0.108, "energy_above_hull_meV_per_atom": 33, "cohesive_energy_eV_per_atom": 7.4, "band_gap_eV": 0.0, "states_at_fermi_level_per_eV_per_atom": 0.44, "unenhanced_sommerfeld_coefficient_mJ_per_K2_per_mol_of_atoms": 1.03, "density_g_per_cm3": 16.07, "volume_Å3_per_atom": 16.31, "magnetic_order": "none", "formation_energy_with_spin_orbit_eV_per_atom": -0.107, "band_gap_with_spin_orbit_eV": 0.0, "states_at_fermi_level_with_spin_orbit_per_eV_per_atom": 0.43, "dimensions_of_bonding": 3, "is_polar": false, "nearest_neighbours_Å": {"W–Mo": 2.74, "Ta–W": 2.76}, "neighbours": {"Ta": "7 W (4 at 2.76 to 2.80 and 3 at 3.16 to 3.18 Å), 5 Mo (1 at 2.76, 2 at 2.78 and 2 at 3.20 Å) and 2 Ta at 2.83 and 3.17 Å", "W1": "4 Mo (2 at 2.75 and 2 at 3.21 Å), 6 W (2 at 2.76 and 4 at 3.22 Å) and 4 Ta at 2.76 Å", "W2": "4 Mo (2 at 2.74, 1 at 2.77 and 1 at 3.20 Å), 5 W (1 at 2.76, 2 at 2.79 and 2 at 3.22 Å) and 5 Ta (2 at 2.78 to 2.80 and 3 at 3.16 to 3.18 Å)", "Mo": "6 W (4 at 2.74 to 2.77 and 2 at 3.20 to 3.21 Å), 3 Mo (1 at 2.75 and 2 at 3.23 Å) and 5 Ta (1 at 2.76, 2 at 2.78 and 2 at 3.20 Å)"}, "lowest_mixture_of_other_formulas": [{"formula": "Ta3W2Mo3", "space_group": "Immm", "share_of_atoms": 0.516, "formation_energy_eV_per_atom": -0.181, "structure_is_by_analogy": true}, {"formula": "TaW5", "space_group": "Cmmm", "share_of_atoms": 0.277, "formation_energy_eV_per_atom": -0.076, "structure_is_from": "Alexandria"}, {"formula": "Ta2W3Mo4", "space_group": "P-3m1", "share_of_atoms": 0.207, "formation_energy_eV_per_atom": -0.131, "structure_is_from": "Alexandria"}], "energy_above_that_mixture_meV_per_atom": 33}, "notes_on_the_results": {"notes": ["Another structure of this formula, one from Alexandria in space group R-3m, lies 21 meV per atom below the crystal. That structure has a formation energy of −0.129 eV per atom and 16.3 Å³ per atom, and is listed with 7 atoms in its primitive cell. On its own mesh of k-points, that structure's gap is zero in r²SCAN.", "No lower state came from starting with parallel or opposed spins."]}, "run_times": {"relaxation_and_ground_state": ["The learned potential PET-MAD, first guess at the structure, which DFT may not use (7 atoms): 12 s on 4 vCPUs (Intel Xeon).", "r²SCAN single point, 7 runs (7 atoms): from 14 s (288 k-points, light settings) to 36 s (288 k-points, spin-polarised, light settings) on 4 vCPUs (Intel Xeon), summing to 2.9 min.", "r²SCAN single point, 5 runs: from 11 s (7 atoms, 864 k-points) to 25 s (14 atoms, 160 k-points, spin-polarised, light settings) on 16 vCPUs (Intel Xeon), summing to 87 s.", "r²SCAN relaxation (7 atoms, 360 k-points, 7 steps): 14 s on 16 vCPUs (Intel Xeon).", "r²SCAN single point with band energies (7 atoms, 384 k-points, bands at 578 k-points): 17 s on 16 vCPUs (Intel Xeon).", "r²SCAN single point with density of states (7 atoms, 162 k-points, 1,296-point k-mesh for the density of states): 9 s on 16 vCPUs (Intel Xeon).", "r²SCAN+SOC single point with density of states (7 atoms, 162 k-points, 1,296-point k-mesh for the density of states): 38 s on 16 vCPUs (Intel Xeon).", "Together these used 56 vCPU-minutes."]}}